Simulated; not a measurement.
{"stack_from_the_bottom_up": "Cu(111) | 7 atomic planes of W(110) | Cu(111)", "subject": "The electrical resistance and the adhesion of a thin crystalline layer between two conductors, as at the floor of a via in a chip's wiring.", "series": ["Conductors on both sides of 7 atomic planes of W(110) (what changes is the conductor, and with it the match of the lattices)", "Films of W(110) between two crystals of Cu(111) (what changes is the film's thickness)"], "method": {"structure": "Plane-wave PAW r²SCAN in our DFT code, at 0 K, with a smooth cutoff centred on 450 eV and no spin–orbit coupling. The slab has 139 atoms and 50 Å², with vacuum beyond it and a dipole correction. Its crystals share one plane lattice, at which each bulk was relaxed along the normal. Each lead's outer planes keep that bulk's spacing, and the upper ones move as one block. The rest was relaxed with 16 k-points in the plane and 0.2 eV of Gaussian smearing, without spin.", "search": "The learned potentials PET-MAD-XS and PET-MAD proposed forms, in 360 relaxations and short anneals. Those varied each crystal's translation and twin, and the number of each lead's atoms at its face (by whole formula units), which come from or go to its bulk. 2 of 2 independent searches ended within 0.01 J/m² of PET-MAD's lowest. r²SCAN relaxed 4 forms, and the lowest that kept both leads' crystals whole is given. The faces, their terminations and orientation, and the repeat were chosen, and not searched. The interfaces were kept sharp, so mixing and reaction weren't tried.", "resistance": "Landauer transmission at zero bias between two semi-infinite perfect crystals, from plane-wave PAW DFT in our DFT code, in r²SCAN, PBEsol and LAK (the meta-GGA of Lebeda, Aschebrock and Kümmel), all on one structure. The junction's potential comes from a slab of 229 atoms, with about 15 Å or more of each crystal, k-points that span 38 Å or more, a Gaussian smearing of 0.1 eV and no search for lower electronic states. Each crystal's potential comes from a bulk run of its own. The plane waves fade out smoothly around 450 eV in r²SCAN, 360 eV in PBEsol and 570 eV in LAK. The conductance per area, G, is averaged over the electrons' energies at 300 K, with the atoms at rest, and is summed over 90 inequivalent k-points in r²SCAN, on a fixed mesh of 22×8. With G₁ and G₂ the perfect crystals' ballistic conductances, the specific resistance is 1/G − (1/G₁ + 1/G₂)/2, a formula that takes the arriving electrons' directions to be randomised. 1 fΩ m² is 10⁻¹⁵ Ω m².", "adhesion": "The work of adhesion parts two materials. A bare lead is left with a perfect, pure face, for which any atoms come from or go to its bulk, and a film stays on its other side. The stack has the same layers from both ends, so only its upper side was parted. Each half keeps the stack's plane lattice, and was shaken and relaxed by r²SCAN, with no search for reconstructions. The energies are single points with 36 k-points and 0.15 eV of smearing, extrapolated to none, each with a search for lower electronic states, which tries other magnetic orders in r²SCAN only. PBEsol and RPBE use r²SCAN's structures, scaled evenly to their own mean volume of the two leads."}, "checks_and_errors": {"resistance": "This method missed its lab check. On sharp joins of 27 pairs of elemental metals, the main method differed from the resistances measured in cold, mostly sputtered multilayers by a factor of 1.8 on average, with 16 too high, and several off by over threefold. A magnet counted by a quarter of the sum of its two spins' resistances. Without the 4 pairs that mix most in those samples the mean factor was 1.6. Where two pairs' measurements differ by over 75%, it ordered them rightly 83% of the time. Through a layer of h-BN it was many orders of magnitude under the one measurement, whose transferred sheet may not have been in clean contact. We found no usable measurement for a conducting liner, a residue or a compound's join. As a second code, SIESTA with TBtrans repeated 88 of our smaller junctions in PBEsol, on the same structures and by the same formula. Of those, 53 had a liner or residue, and 81 were drawn at random. It gave no result on 2 more. It hadn't finished 2 more. Our DFT code's whole resistance differed from SIESTA's by a median 1.9%, and by at most 17%.", "adhesion": "Works of adhesion missed our lab check, on 12 similar pairs, nearly all with Cu. Clean cells at 0 K differed from the measurements, most of which were made hot, by 99% of their size on average (10 too high).", "our_tests_of_these_stacks": "In 12 stacks, longer leads with refined k-points moved the resistance by under 4%, but by 9% through graphene. In eight, denser k-points moved the work by under 1%. Relaxing 4 Å more of each lead moved the work by up to 3%, and the resistance by up to 4% in six joins and by 5, 9 and 21% through three crystalline films. In 11 such stacks drawn at random, a search of twice the effort from another seed found a form over 0.01 J/m² lower once, by 0.08 J/m². The match matters more: Mo(001) | TiN(001) | Mo(001) had about three times the resistance and twice the adhesion with Mo[100] along TiN[110], atom for atom, as with their cube axes aligned, at 8:9 cells.", "limits": "The film has no vacancies or grain boundaries, and its atoms are at rest, so it lacks a real film's own resistivity, and its resistance needn't rise with its thickness. A real liner is often amorphous, off its formula or oxidised. A small repeat has no widely spaced misfit dislocations, and fixes the crystals' orientation and strain."}, "layers_in_r²SCAN": {"lower Cu": {"crystal": "fcc", "surface_cells": 9, "principal_strains_in_the_plane_percent": [0.8, -0.8], "strain_along_the_normal_percent": 0.0}, "W": {"crystal": "bcc", "surface_cells": 7, "principal_strains_in_the_plane_percent": [1.7, -1.5], "height_from_its_lowest_atom_to_its_highest_A": 13.42, "mean_and_largest_distance_of_an_atom_from_its_crystal's_site_A": [0.01, 0.05], "least_angle_between_its_closest_rows_and_those_of_the_crystal_below_deg": 7}, "upper Cu": {"crystal": "fcc", "surface_cells": 9, "principal_strains_in_the_plane_percent": [0.8, -0.8], "strain_along_the_normal_percent": 0.0, "least_angle_between_its_closest_rows_and_those_of_the_crystal_below_deg": 7, "orientation": "the lower lead's, turned by 180° about the normal"}, "atoms_added_to_the_lower_and_the_upper_lead's_perfect_face": [0, 0]}, "resistance": {"by_method": {"r²SCAN": {"specific_resistance_fOhm_m2": 3.98, "conductance_per_fOhm_m2": 0.2049, "perfect_crystal's_ballistic_conductance_per_fOhm_m2": 1.11, "percent_of_channels_reflected": 81.6, "change_in_the_resistance_on_every_other_k_point_percent": 5.3}, "PBEsol": {"specific_resistance_fOhm_m2": 3.39, "conductance_per_fOhm_m2": 0.2332, "perfect_crystal's_ballistic_conductance_per_fOhm_m2": 1.11, "percent_of_channels_reflected": 79.1, "change_in_the_resistance_on_every_other_k_point_percent": 2.5}, "LAK": {"specific_resistance_fOhm_m2": 5.19, "conductance_per_fOhm_m2": 0.1643, "perfect_crystal's_ballistic_conductance_per_fOhm_m2": 1.11, "percent_of_channels_reflected": 85.3, "change_in_the_resistance_on_every_other_k_point_percent": 5.5}}, "range_across_methods_as_percent_of_their_mean": 43.0, "what_it_adds_to_a_via_of_10_by_10_nm_in_r²SCAN_ohm": 39.8}, "adhesion": {"W | upper Cu": {"work_of_adhesion_J_m2": {"r²SCAN": 3.82, "PBEsol": 4.05, "RPBE": 3.1}, "work_functions_of_the_parted_faces_in_r²SCAN_eV": {"lower half": 4.86, "upper half": 4.84}}}, "bonds_and_charges_in_r²SCAN": {"lower Cu | W": {"spacing_of_the_two_first_layers_A": 2.24, "their_ranges_of_heights_A": [0.1, 0.02], "pairs_of_the_two_materials": {"Cu-W": {"shortest_A": 2.61, "within_3.32_A": {"per_nm2": 50.2, "mean_A": 2.78}}}, "atoms_at_the_interface": {"lower Cu": {"Cu": {"atoms": 9, "mean_bader_charge_e": -0.11}}, "W": {"W": {"atoms": 7, "mean_bader_charge_e": 0.13}}}}, "W | upper Cu": {"spacing_of_the_two_first_layers_A": 2.24, "their_ranges_of_heights_A": [0.03, 0.1], "pairs_of_the_two_materials": {"W-Cu": {"shortest_A": 2.61, "within_3.32_A": {"per_nm2": 50.2, "mean_A": 2.78}}}, "atoms_at_the_interface": {"W": {"W": {"atoms": 7, "mean_bader_charge_e": 0.13}}, "upper Cu": {"Cu": {"atoms": 9, "mean_bader_charge_e": -0.11}}}}, "the leads' deeper relaxed planes": {"lower Cu": {"Cu": {"atoms": 18, "mean_bader_charge_e": 0.0}}, "upper Cu": {"Cu": {"atoms": 18, "mean_bader_charge_e": 0.0}}}, "net_bader_charge_e_per_nm2": {"lower Cu": -2.1, "W": 4.3, "upper Cu": -2.1}}, "structure": {"about": "The relaxed slab. Its first 18 atoms and its next 18 are perfect crystal, which the lower and the upper lead continue.", "cell_A": [[4.4134, 0.0, 0.0], [-2.2067, 11.2823, 0.0], [0.0, 0.0, 48.0]], "atoms_A": [["Cu", 1.394, 5.014, 8.565], ["Cu", 1.394, 7.522, 8.565], ["Cu", 1.394, 10.029, 8.565], ["Cu", 3.601, 1.254, 8.565], ["Cu", 3.601, 3.761, 8.565], ["Cu", -0.812, 6.268, 8.565], ["Cu", -0.812, 8.775, 8.565], ["Cu", 1.394, 0.0, 8.565], ["Cu", 1.394, 2.507, 8.565], ["Cu", 0.64, 6.268, 6.5], ["Cu", 0.64, 8.775, 6.5], ["Cu", 2.846, 0.0, 6.5], ["Cu", 2.846, 2.507, 6.5], ["Cu", 2.846, 5.014, 6.5], ["Cu", 2.846, 7.522, 6.5], ["Cu", -1.567, 10.029, 6.5], ["Cu", 0.64, 1.254, 6.5], ["Cu", 0.64, 3.761, 6.5], ["Cu", 1.397, 11.152, 38.847], ["Cu", 1.397, 8.645, 38.847], ["Cu", 1.397, 6.138, 38.847], ["Cu", 1.397, 3.631, 38.847], ["Cu", 1.397, 1.124, 38.847], ["Cu", -0.809, 9.899, 38.847], ["Cu", -0.809, 7.391, 38.847], ["Cu", -0.809, 4.884, 38.847], ["Cu", 3.604, 2.377, 38.847], ["Cu", 2.849, 1.124, 40.912], ["Cu", 0.642, 9.899, 40.912], ["Cu", 0.642, 7.391, 40.912], ["Cu", 0.642, 4.884, 40.912], ["Cu", 0.642, 2.377, 40.912], ["Cu", -1.564, 11.152, 40.912], ["Cu", -1.564, 8.645, 40.912], ["Cu", 2.849, 6.138, 40.912], ["Cu", 2.849, 3.631, 40.912], ["Cu", 3.591, 1.276, 14.723], ["Cu", -0.554, 3.777, 14.802], ["Cu", -0.692, 6.304, 14.735], ["Cu", -1.019, 8.795, 14.794], ["Cu", 1.217, 0.033, 14.777], ["Cu", 1.554, 2.518, 14.747], ["Cu", 1.636, 5.05, 14.792], ["Cu", 1.34, 7.548, 14.732], ["Cu", 1.134, 10.058, 14.825], ["Cu", 2.934, 2.545, 12.667], ["Cu", 2.955, 5.018, 12.683], ["Cu", 2.87, 7.52, 12.683], ["Cu", -1.606, 10.045, 12.708], ["Cu", 0.677, 1.291, 12.674], ["Cu", 0.752, 3.784, 12.685], ["Cu", 0.718, 6.261, 12.671], ["Cu", 0.615, 8.786, 12.701], ["Cu", 2.831, 0.024, 12.695], ["Cu", 2.155, 3.775, 10.611], ["Cu", 2.152, 6.273, 10.615], ["Cu", 2.128, 8.785, 10.633], ["Cu", 4.335, 0.012, 10.63], ["Cu", -0.055, 2.524, 10.61], ["Cu", -0.051, 5.022, 10.613], ["Cu", -0.066, 7.529, 10.624], ["Cu", -0.084, 10.04, 10.634], ["Cu", 2.141, 1.269, 10.619], ["W", 2.521, 0.432, 17.006], ["W", 0.283, 2.042, 16.998], ["W", 2.468, 3.653, 17.01], ["W", 0.265, 5.266, 17.008], ["W", 2.497, 6.875, 16.999], ["W", 0.319, 8.486, 17.013], ["W", -1.877, 10.1, 17.022], ["W", 0.307, 10.101, 19.23], ["W", 0.301, 0.431, 19.226], ["W", 2.496, 2.042, 19.223], ["W", 0.281, 3.654, 19.226], ["W", 2.489, 5.266, 19.226], ["W", 0.292, 6.877, 19.226], ["W", 2.51, 8.488, 19.229], ["W", 0.296, 8.489, 21.466], ["W", -1.909, 10.101, 21.466], ["W", 2.502, 0.431, 21.465], ["W", 0.292, 2.042, 21.463], ["W", 2.496, 3.654, 21.464], ["W", 0.29, 5.266, 21.464], ["W", 2.499, 6.878, 21.465], ["W", 0.293, 6.878, 23.706], ["W", 2.5, 8.489, 23.707], ["W", 0.293, 10.101, 23.706], ["W", 0.293, 0.431, 23.706], ["W", 2.5, 2.042, 23.705], ["W", 0.293, 3.654, 23.705], ["W", 2.499, 5.266, 23.706], ["W", 0.296, 5.266, 25.947], ["W", 2.499, 6.878, 25.948], ["W", 0.289, 8.489, 25.948], ["W", -1.917, 10.101, 25.947], ["W", 2.499, 0.43, 25.947], ["W", 0.296, 2.042, 25.946], ["W", 2.504, 3.654, 25.945], ["W", 0.307, 3.653, 28.181], ["W", 2.509, 5.266, 28.185], ["W", 0.291, 6.878, 28.188], ["W", 2.488, 8.489, 28.186], ["W", 0.281, 10.101, 28.185], ["W", 0.291, 0.43, 28.186], ["W", 2.509, 2.04, 28.183], ["W", 0.317, 2.038, 30.401], ["W", 2.536, 3.652, 30.389], ["W", 0.318, 5.267, 30.402], ["W", 2.494, 6.878, 30.415], ["W", 0.263, 8.488, 30.403], ["W", -1.943, 10.101, 30.402], ["W", 2.494, 0.428, 30.413], ["Cu", -0.671, 7.402, 32.672], ["Cu", 3.407, 4.917, 32.625], ["Cu", 3.411, 2.396, 32.627], ["Cu", 1.536, 11.188, 32.67], ["Cu", 1.647, 8.658, 32.615], ["Cu", 1.361, 6.16, 32.685], ["Cu", 1.134, 3.657, 32.586], ["Cu", 1.365, 1.151, 32.685], ["Cu", -0.56, 9.931, 32.614], ["Cu", -1.455, 8.67, 34.729], ["Cu", 2.878, 6.173, 34.735], ["Cu", 2.809, 3.646, 34.704], ["Cu", 2.88, 1.12, 34.731], ["Cu", 0.753, 9.904, 34.726], ["Cu", 0.723, 7.429, 34.745], ["Cu", 0.62, 4.906, 34.714], ["Cu", 0.622, 2.386, 34.713], ["Cu", -1.481, 11.145, 34.74], ["Cu", 2.158, 9.906, 36.799], ["Cu", 2.153, 7.408, 36.801], ["Cu", 2.13, 4.896, 36.78], ["Cu", 2.132, 2.386, 36.779], ["Cu", -0.051, 11.157, 36.798], ["Cu", -0.049, 8.66, 36.801], ["Cu", -0.065, 6.152, 36.791], ["Cu", -0.081, 3.641, 36.778], ["Cu", -0.062, 1.13, 36.789]]}, "run_times": ["r²SCAN relaxation of a bulk crystal, in our DFT code, 2 runs (1 atoms): 5 s each on 8 vCPUs (AMD EPYC).", "r²SCAN relaxation of the bulk crystals on their common plane lattice, in our DFT code (1 atoms): 73 s on 16 vCPUs (Intel Xeon).", "search for the stack's forms with the learned potentials PET-MAD-XS and PET-MAD, 2 runs (139 atoms): 703 to 706 s each on 16 vCPUs (AMD EPYC).", "r²SCAN relaxation of the stack, in our DFT code, 4 runs (137 to 139 atoms): 549 to 1,492 s each on 16 vCPUs (Intel Xeon, Intel Xeon 6975P-C).", "r²SCAN single point of a strained bulk crystal, in our DFT code (1 atoms): 26 s on 16 vCPUs (AMD EPYC).", "r²SCAN single point, in our DFT code (139 atoms): 2,216 s on 32 vCPUs (AMD EPYC).", "r²SCAN relaxation of one of the parted halves, in our DFT code, 2 runs (45 to 94 atoms): 107 to 392 s each on 16 vCPUs (AMD EPYC, Intel Xeon 6975P-C).", "r²SCAN single point, in our DFT code, in which at least one calculation stopped for want of memory: 1,002 s on 16 vCPUs (Intel Xeon 6975P-C).", "r²SCAN single point, in our DFT code (94 atoms): 70 s on one H100.", "PBEsol relaxation of a bulk crystal, in our DFT code (1 atoms): 5 s on 8 vCPUs (AMD EPYC).", "PBEsol single point, in our DFT code, in which at least one calculation stopped for want of memory: 369 s on 16 vCPUs (Intel Xeon 6975P-C).", "PBEsol single point, in our DFT code, 2 runs (94 to 139 atoms): 40 to 57 s each on one H100.", "RPBE relaxation of a bulk crystal, in our DFT code (1 atoms): 5 s on 8 vCPUs (AMD EPYC).", "RPBE single point, in our DFT code, in which at least one calculation stopped for want of memory: 476 s on 16 vCPUs (Intel Xeon).", "RPBE single point, in our DFT code, 2 runs (94 to 139 atoms): 41 to 59 s each on one H100.", "r²SCAN single point, in our DFT code (45 atoms): 1,237 s on 16 vCPUs (AMD EPYC 9755).", "PBEsol single point, in our DFT code (45 atoms): 532 s on 16 vCPUs (AMD EPYC 9755).", "RPBE single point, in our DFT code (45 atoms): 675 s on 16 vCPUs (AMD EPYC 9755).", "r²SCAN transmission in our DFT code (229 atoms): 107 s on one H100.", "PBEsol transmission in our DFT code (229 atoms): 91 s on one H100.", "LAK transmission in our DFT code (229 atoms): 133 s on one H100."]}